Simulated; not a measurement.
{"molecule": "ScCl3(PMe3)", "what": "How trichloro(trimethylphosphine)scandium ionises, takes up an electron and breaks into ions, in the gas", "formula": "C3H9Cl3PSc", "ligands": {"PMe3": "trimethylphosphine"}, "about": "Each species is calculated as one molecule in vacuum, in its lowest form found. Molecules are chosen to fill series, and some have never been made.", "series": ["The ions of MCl3(PMe3), in the gas", "The ions of ScCl3L (L neutral), in the gas", "Ions by the loss of Cl from MCl3(PMe3), in the gas", "Ions by the loss of Cl from ScCl3L (L neutral), in the gas", "Ions by the loss of PMe3 from MCl3(PMe3), in the gas", "Ions by the loss of L from ScCl3L (L neutral), in the gas"], "method": {"program": "PySCF 2.15.1, with density fitting. Our own code converges most of its orbitals, by direct minimisation, moves the atoms, and does some of its sums in a faster order.", "structures": "Relaxed in ωB97X-D3(BJ) and def2-TZVP (def2-SVP on C and H past 12 atoms), with core potentials beyond Kr, and with diffuse s and p functions for an anion. Differences of its forces gave the harmonic vibrations. Hirshfeld's charges and spins rest on spherical, spin-restricted Hartree–Fock atoms in their ground configurations, with fractional fillings.", "search": "A neutral's shapes, conformers and spins were searched with the learned potential OrbMol-v2, and then with DFT. Each ion was relaxed in its likely spins, first in def2-SVP, from the neutral's structure, from forms that the potential proposed and, with up to 8 atoms, from stretched and bent ones. It's the lowest form that any start reached, even if its bonds changed. Other isomers weren't searched for, and may lie lower. A second search for ScCl2(PMe3)⁻ started with a neutral ligand pulled off. For ScCl3(PMe3)⁺, a low form with other bonds that the search had passed over was then tried in ωB97M-V. Whatever its spin, such a further form is given only if, with the shared terms, it's over 0.05 eV below the first in ωB97M-V, and below it in another functional too.", "energies": "Differences of single points on those structures, with all electrons and scalar relativity (X2C), in x2c-TZVPPall with diffuse s, p and d functions (on H, x2c-TZVPall with a diffuse s). Each electronic state is the lowest found in ωB97X-D3(BJ), and the other methods start from it. Open shells are unrestricted, and so is a singlet where that was found to lower it. The main method is ωB97M-V, whose VV10 term is added after convergence, and B2GP-PLYP is a double hybrid. Each species has the spin that is lowest in ωB97M-V, unless all three other functionals put another lower. PBE0, and r²SCAN more so, tend to spread a hole or an extra electron too widely, which makes such ions too stable. An anion counts only if it holds its electron, in ωB97M-V and at its own structure, since the energy of one that doesn't depends on the basis.", "shared_terms": "Every method's value includes the same spin–orbit shift, from two-component X2C with Boettger's screening, in a split-valence basis, with 30% exact and 70% non-collinear Slater exchange, whose spin part is scaled where a transition metal's spin would otherwise change. In tests that scaling itself lowered a state by up to 0.14 eV (2% of an ionisation energy), and which states had it isn't recorded. The shift can also miss much of a degenerate level's lowering, which matters most in small radicals of heavy metals. Adiabatic values and thresholds are for 0 K, with the same unscaled zero-point energies. Vertical ones have none. An affinity is positive where the anion lies below the neutral.", "neutrals_whose_search_was_refined_in_PBE0-D3(BJ)_in_dft": ["ScCl3(PMe3)", "ScCl3", "PMe3"]}, "checks_against_measurements": ["On 24 measured vertical ionisation energies of transition metals' compounds (d⁰ and d¹⁰ halides and oxides, metallocenes and two carbonyls), ωB97M-V is off by a mean of 0.22 eV (2.3%), which passes the limit of 5% that was set beforehand, as do its trends. It had no case like this one, so this counts as unchecked.", "On 23 measured adiabatic ionisation energies of transition metals' compounds (small oxides, carbonyls, Cp compounds and three monofluorides), ωB97M-V is off by a mean of 0.22 eV (2.9%), which passes the limit of 5% that was set beforehand, as do its trends. It had no case like this one, so this counts as unchecked.", "On 36 measured adiabatic electron affinities of transition metals' compounds (mostly oxides and carbonyls, with only two halides), ωB97M-V is off by a mean of 0.20 eV (9.8%), which passes the limit of 12% that was set beforehand, as do its trends. It had no case like this one, so this counts as unchecked.", "On 14 measured vertical detachment energies (two thirds of them of metal halides' closed-shell anions), ωB97M-V is off by a mean of 0.13 eV (2.7%), but that is too few to judge. It gave no value for 1 more. Its mean signed error is -2.0%, and its largest is 0.22 eV. Its differences between related molecules are 17% off, and 5 of the 5 that are clearly not zero have the right sign. The other methods' mean errors are PBE0-D3(BJ) 11.1% on 14, r²SCAN-D4 15.0% on 14, B2GP-PLYP-D3(BJ) 5.4% on 14, CCSD(T) 1.2% on 14.", "On 16 measured thresholds of dissociative ionisation (of halomethanes, three hydrides and three carbonyls), ωB97M-V is off by a mean of 0.25 eV (2.1%), which passes the limit of 3% that was set beforehand, as do its trends. It had no case like this one, so this counts as unchecked.", "Vertical affinities and the other thresholds have no check of their own."], "check_of_the_search": "120 of these molecules, of up to 25 atoms, were drawn at random and calculated again from other starts, with twice the search. Of 63 main-group ones, 59 kept their ionisation energies and adiabatic affinity within 0.05 eV (about 0.5% of an ionisation energy), and in 1 a value changed by over 0.2 eV or only one search found the ion. Of 57 with a transition metal, 54 kept their ionisation energies and adiabatic affinity within 0.05 eV (about 0.5% of an ionisation energy), and in none a value changed by over 0.2 eV or only one search found the ion.", "check_in_a_second_code": "Psi4 1.11 repeated ωB97M-V's single points for 56 small molecules drawn at random, from its own first guess and with no search for the electronic state. Of 99 adiabatic ionisation energies and affinities, 88 agree within 0.02 eV (about 0.2% of an ionisation energy, or 1% of an affinity), and 9 differ by over 0.1 eV. In 8 of those Psi4's total energies are the higher, as they would be if it stopped in a higher state. The median difference is 0.3 meV. ", "doubts": ["Some of these results are doubtful; see the notes after them."], "ionisation": {"vertical_ionisation_energy": {"eV": {"ωB97M-V": 10.1, "PBE0-D3(BJ)": 9.78, "r²SCAN-D4": 9.54, "B2GP-PLYP-D3(BJ)": 10.05}, "agreement": "They agree on its sign, and span 0.56 eV (6% of ωB97M-V's).", "of_which_eV": {"spin–orbit": 0.0}}, "adiabatic_ionisation_energy": {"eV": {"ωB97M-V": 8.89, "PBE0-D3(BJ)": 8.71, "r²SCAN-D4": 8.6, "B2GP-PLYP-D3(BJ)": 8.91}, "agreement": "They agree on its sign, and span 0.31 eV (3% of ωB97M-V's).", "of_which_eV": {"zero-point": -0.02, "spin–orbit": 0.0}}, "the_ion's_relaxation_from_the_neutral's_structure_in_ωB97M-V_eV": -1.19, "the_orbital_that_is_emptied_in_ωB97M-V": {"percent_on": {"P 3p": 43, "Cl 3p": 18, "Sc 3d": 12, "C 2p": 9, "H 1s": 7, "P 3s": 5}, "rms_radius_Å": 2.1, "without_that_electron_it_is_a": "doublet"}}, "attachment": {"vertical_electron_affinity": {"eV": {"ωB97M-V": 0.13, "PBE0-D3(BJ)": 0.15, "r²SCAN-D4": 0.22, "B2GP-PLYP-D3(BJ)": -0.13}, "agreement": "They disagree on its sign, and span 0.35 eV (269% of ωB97M-V's).", "of_which_eV": {"spin–orbit": 0.0}}, "adiabatic_electron_affinity": {"eV": {"ωB97M-V": 0.83, "PBE0-D3(BJ)": 0.74, "r²SCAN-D4": 0.74, "B2GP-PLYP-D3(BJ)": 0.59}, "agreement": "They agree on its sign, and span 0.24 eV (29% of ωB97M-V's).", "of_which_eV": {"zero-point": 0.04, "spin–orbit": 0.0}}, "anion's_vertical_detachment_energy": {"eV": {"ωB97M-V": 1.37, "PBE0-D3(BJ)": 1.31, "r²SCAN-D4": 1.28, "B2GP-PLYP-D3(BJ)": 1.17}, "agreement": "They agree on its sign, and span 0.20 eV (15% of ωB97M-V's).", "of_which_eV": {"spin–orbit": 0.0}}, "the_ion's_relaxation_from_the_neutral's_structure_in_ωB97M-V_eV": -0.67, "the_extra_electron's_orbital_in_the_relaxed_anion_in_ωB97M-V": {"percent_on": {"Sc 3d": 60, "Sc 4s": 11, "beyond the free atoms' filled and partly filled shells": 20}, "rms_radius_Å": 1.7, "without_that_electron_it_is_a": "singlet"}}, "breaking": {"a_threshold_is": "The least energy that an electron has to bring, for two parts at rest in their lowest forms. An ion can appear later than that, since no barrier or rate of breaking is calculated, and attachment happens only at the molecule's resonances, which aren't calculated either. A negative threshold means that the step gives out energy. To break a bond into neutrals or an ion pair, an electron usually has to excite the molecule first, which can take several eV more than the energy given. Only the breaks that are listed were calculated, and another, such as one within a ligand or the loss of H2 or HX, may need less.", "breaks": [{"parts": [{"species": "ScCl2(PMe3)", "name": "dichloro(trimethylphosphine)scandium", "spins": {"ScCl2(PMe3)": "doublet", "ScCl2(PMe3)⁺": "singlet", "ScCl2(PMe3)⁻": "singlet"}, "in_ωB97M-V_eV": {"adiabatic ionisation energy": 5.83, "adiabatic electron affinity, to ScCl2(PMe3)⁻ (as loosely held pieces)": 0.51}, "notes": ["ScCl2(PMe3)⁻ has 1 stretched or broken Sc–P bond (6.12 Å). Without the long bond, its pieces are ScCl2 (Hirshfeld charge -0.89) and C3H9P (Hirshfeld charge -0.11)."]}, {"species": "Cl", "name": "chlorine atom", "spins": {"Cl": "doublet", "Cl⁺": "triplet", "Cl⁻": "singlet"}, "in_ωB97M-V_eV": {"adiabatic ionisation energy": 12.99, "adiabatic electron affinity": 3.59}}], "thresholds": [{"bond dissociation energy at 0 K": "ScCl3(PMe3) → ScCl2(PMe3) + Cl", "eV": {"ωB97M-V": 5.35, "PBE0-D3(BJ)": 5.38, "r²SCAN-D4": 5.49, "B2GP-PLYP-D3(BJ)": 5.58}, "agreement": "They agree on its sign, and span 0.23 eV (4% of ωB97M-V's).", "of_which_eV": {"zero-point": -0.06, "spin–orbit": -0.04}}, {"dissociative ionisation": "e⁻ + ScCl3(PMe3) → ScCl2(PMe3)⁺ + Cl + 2 e⁻", "eV": {"ωB97M-V": 11.18, "PBE0-D3(BJ)": 11.09, "r²SCAN-D4": 11.14, "B2GP-PLYP-D3(BJ)": 11.22}, "agreement": "They agree on its sign, and span 0.13 eV (1% of ωB97M-V's).", "of_which_eV": {"zero-point": -0.03, "spin–orbit": -0.04}, "dissociation_energy_of_ScCl3(PMe3)⁺_into_these_in_ωB97M-V_eV": 2.29}, {"dissociative ionisation": "e⁻ + ScCl3(PMe3) → ScCl2(PMe3) + Cl⁺ + 2 e⁻", "eV": {"ωB97M-V": 18.33, "PBE0-D3(BJ)": 18.35, "r²SCAN-D4": 18.52, "B2GP-PLYP-D3(BJ)": 18.46}, "agreement": "They agree on its sign, and span 0.19 eV (1% of ωB97M-V's).", "of_which_eV": {"zero-point": -0.06, "spin–orbit": -0.01}, "dissociation_energy_of_ScCl3(PMe3)⁺_into_these_in_ωB97M-V_eV": 9.44}, {"dissociative attachment": "e⁻ + ScCl3(PMe3) → ScCl2(PMe3)⁻ (as loosely held pieces) + Cl", "eV": {"ωB97M-V": 4.84, "PBE0-D3(BJ)": 5.12, "r²SCAN-D4": 5.2, "B2GP-PLYP-D3(BJ)": 5.19}, "agreement": "They agree on its sign, and span 0.36 eV (7% of ωB97M-V's).", "of_which_eV": {"zero-point": -0.09, "spin–orbit": -0.04}, "dissociation_energy_of_ScCl3(PMe3)⁻_into_these_in_ωB97M-V_eV": 5.67}, {"dissociative attachment": "e⁻ + ScCl3(PMe3) → ScCl2(PMe3) + Cl⁻", "eV": {"ωB97M-V": 1.76, "PBE0-D3(BJ)": 1.86, "r²SCAN-D4": 1.92, "B2GP-PLYP-D3(BJ)": 2.07}, "agreement": "They agree on its sign, and span 0.31 eV (18% of ωB97M-V's).", "of_which_eV": {"zero-point": -0.06, "spin–orbit": 0.0}, "dissociation_energy_of_ScCl3(PMe3)⁻_into_these_in_ωB97M-V_eV": 2.6}, {"ion pair": "e⁻ + ScCl3(PMe3) → ScCl2(PMe3)⁺ + Cl⁻ + e⁻", "eV": {"ωB97M-V": 7.6, "PBE0-D3(BJ)": 7.57, "r²SCAN-D4": 7.56, "B2GP-PLYP-D3(BJ)": 7.71}, "agreement": "They agree on its sign, and span 0.15 eV (2% of ωB97M-V's).", "of_which_eV": {"zero-point": -0.03, "spin–orbit": 0.0}}]}, {"parts": [{"species": "ScCl3", "name": "scandium trichloride", "spins": {"ScCl3": "singlet", "ScCl3⁺": "doublet", "ScCl3⁻": "doublet"}, "in_ωB97M-V_eV": {"adiabatic ionisation energy": 10.93, "adiabatic electron affinity": 1.92}}, {"species": "PMe3", "name": "trimethylphosphine", "spins": {"PMe3": "singlet", "PMe3⁺": "doublet"}, "in_ωB97M-V_eV": {"adiabatic ionisation energy": 7.79}, "notes": ["No form of PMe3⁻ was found that holds its electron and lies less than 1 eV above PMe3, in ωB97X-D3(BJ) and without zero-point energy."]}], "thresholds": [{"bond dissociation energy at 0 K": "ScCl3(PMe3) → ScCl3 + PMe3", "eV": {"ωB97M-V": 1.54, "PBE0-D3(BJ)": 1.66, "r²SCAN-D4": 1.6, "B2GP-PLYP-D3(BJ)": 1.73}, "agreement": "They agree on its sign, and span 0.19 eV (12% of ωB97M-V's).", "of_which_eV": {"zero-point": -0.06, "spin–orbit": 0.0}}, {"dissociative ionisation": "e⁻ + ScCl3(PMe3) → ScCl3⁺ + PMe3 + 2 e⁻", "eV": {"ωB97M-V": 12.47, "PBE0-D3(BJ)": 12.39, "r²SCAN-D4": 12.25, "B2GP-PLYP-D3(BJ)": 12.67}, "agreement": "They agree on its sign, and span 0.42 eV (3% of ωB97M-V's).", "of_which_eV": {"zero-point": -0.06, "spin–orbit": 0.0}, "dissociation_energy_of_ScCl3(PMe3)⁺_into_these_in_ωB97M-V_eV": 3.58}, {"dissociative ionisation": "e⁻ + ScCl3(PMe3) → ScCl3 + PMe3⁺ + 2 e⁻", "eV": {"ωB97M-V": 9.34, "PBE0-D3(BJ)": 9.23, "r²SCAN-D4": 9.11, "B2GP-PLYP-D3(BJ)": 9.41}, "agreement": "They agree on its sign, and span 0.30 eV (3% of ωB97M-V's).", "of_which_eV": {"zero-point": -0.07, "spin–orbit": 0.0}, "dissociation_energy_of_ScCl3(PMe3)⁺_into_these_in_ωB97M-V_eV": 0.44}, {"dissociative attachment": "e⁻ + ScCl3(PMe3) → ScCl3⁻ + PMe3", "eV": {"ωB97M-V": -0.38, "PBE0-D3(BJ)": -0.2, "r²SCAN-D4": -0.24, "B2GP-PLYP-D3(BJ)": -0.06}, "agreement": "They agree on its sign, and span 0.32 eV (84% of ωB97M-V's).", "of_which_eV": {"zero-point": -0.08, "spin–orbit": 0.0}, "dissociation_energy_of_ScCl3(PMe3)⁻_into_these_in_ωB97M-V_eV": 0.45}, {"ion pair": "e⁻ + ScCl3(PMe3) → ScCl3⁻ + PMe3⁺ + e⁻", "eV": {"ωB97M-V": 7.41, "PBE0-D3(BJ)": 7.38, "r²SCAN-D4": 7.28, "B2GP-PLYP-D3(BJ)": 7.62}, "agreement": "They agree on its sign, and span 0.34 eV (5% of ωB97M-V's).", "of_which_eV": {"zero-point": -0.09, "spin–orbit": 0.0}}]}], "notes": ["In ωB97M-V the lowest dissociative ionisation here is e⁻ + ScCl3(PMe3) → ScCl3 + PMe3⁺ + 2 e⁻, at 9.34 eV. It's the lowest in the other methods too.", "In ωB97M-V the lowest dissociative attachment here is e⁻ + ScCl3(PMe3) → ScCl3⁻ + PMe3, at -0.38 eV. It's the lowest in the other methods too."]}, "structures": [{"species": "ScCl3(PMe3)", "spin": "singlet", "in_ωB97X-D3(BJ)": {"parts": [{"part": "Sc", "count": 1, "Hirshfeld_charge_e": 0.43}, {"part": "Cl", "count": 3, "distances_Å": {"Sc–Cl": 2.305}, "Hirshfeld_charge_e": -0.27}, {"part": "PMe3", "count": 1, "distances_Å": {"Sc–P": 2.606}, "Hirshfeld_charge_e": 0.39}], "angles_degrees": {"Cl–Sc–Cl": [119, 120], "Cl–Sc–P": [94, 95]}, "zero_point_energy_eV": 3.245, "atoms_Å": "Sc 0.000 0.000 0.000; Cl 0.160 2.286 0.246; Cl -0.854 -0.876 -1.953; Cl 0.208 -1.356 1.852; C 3.657 0.249 0.574; P 2.492 -0.297 -0.703; C 2.941 0.632 -2.194; C 2.938 -2.019 -1.056; H 3.474 -0.328 1.492; H 3.476 1.311 0.791; H 4.700 0.110 0.252; H 2.749 1.700 -2.019; H 2.306 0.298 -3.027; H 4.000 0.484 -2.455; H 3.997 -2.109 -1.342; H 2.302 -2.392 -1.872; H 2.743 -2.628 -0.161"}}, {"species": "ScCl3(PMe3)⁺", "spin": "doublet", "⟨S²⟩_in_ωB97M-V": 0.75, "starts_relaxed": {"by the learned potential": 20, "by DFT": 3}, "in_ωB97X-D3(BJ)": {"parts": [{"part": "Sc", "count": 1, "Hirshfeld_charge_e": 0.67, "Hirshfeld_spin": 0.07}, {"part": "Cl", "count": 3, "distances_Å": {"Sc–Cl": 2.27}, "Hirshfeld_charge_e": -0.17, "Hirshfeld_spin": 0.06}, {"part": "PMe3", "count": 1, "distances_Å": {"Sc–P": 3.023}, "Hirshfeld_charge_e": 0.86, "Hirshfeld_spin": 0.75}], "angles_degrees": {"Cl–Sc–Cl": [113], "Cl–Sc–P": [75]}, "zero_point_energy_eV": 3.227, "atoms_Å": "Sc 0.000 0.000 0.000; Cl 0.891 2.087 0.061; Cl -0.074 -0.887 -2.088; Cl 0.899 -1.407 1.538; C 3.909 0.244 0.538; P 2.892 -0.337 -0.813; C 3.155 0.637 -2.289; C 3.167 -2.076 -1.128; H 3.700 -0.344 1.441; H 3.703 1.306 0.728; H 4.966 0.116 0.246; H 2.946 1.695 -2.078; H 2.497 0.280 -3.092; H 4.210 0.519 -2.590; H 4.219 -2.203 -1.435; H 2.501 -2.417 -1.932; H 2.974 -2.654 -0.214"}}, {"species": "ScCl3(PMe3)⁻", "spin": "doublet", "⟨S²⟩_in_ωB97M-V": 0.75, "starts_relaxed": {"by the learned potential": 20, "by DFT": 3}, "in_ωB97X-D3(BJ)": {"parts": [{"part": "Sc", "count": 1, "Hirshfeld_charge_e": 0.14, "Hirshfeld_spin": 0.81}, {"part": "Cl", "count": 1, "distances_Å": {"Sc–Cl": 2.422}, "Hirshfeld_charge_e": -0.42, "Hirshfeld_spin": 0.03}, {"part": "Cl", "count": 2, "distances_Å": {"Sc–Cl": 2.455}, "Hirshfeld_charge_e": -0.39, "Hirshfeld_spin": 0.02}, {"part": "PMe3", "count": 1, "distances_Å": {"Sc–P": 2.649}, "Hirshfeld_charge_e": 0.05, "Hirshfeld_spin": 0.13}], "angles_degrees": {"Cl–Sc–Cl": [113, 114, 126], "Cl–Sc–P": [82, 138]}, "zero_point_energy_eV": 3.209, "atoms_Å": "Sc 0.000 0.000 0.000; Cl -1.397 1.867 0.655; Cl -0.443 -0.819 -2.272; Cl 0.718 -1.363 1.911; C 3.843 0.000 0.432; P 2.508 -0.405 -0.750; C 3.097 0.377 -2.293; C 2.844 -2.171 -1.086; H 3.618 -0.507 1.382; H 3.847 1.085 0.617; H 4.833 -0.314 0.064; H 3.084 1.471 -2.175; H 2.393 0.112 -3.096; H 4.115 0.049 -2.563; H 3.887 -2.350 -1.394; H 2.157 -2.504 -1.878; H 2.619 -2.740 -0.173"}}], "notes_on_the_results": {"doubts": ["In PBE0-D3(BJ), r²SCAN-D4 and B2GP-PLYP-D3(BJ) the first search's form of ScCl2(PMe3)⁻ is lower than the one given, by up to 0.33 eV."]}, "run_times": ["ωB97X-D3(BJ) relaxations of a neutral species, with its vibrations, and its single points in four functionals and with spin–orbit coupling, and its ions at that structure, its Hartree–Fock orbitals and its dipole in small fields, in PySCF, 2 runs (16 to 17 atoms): 1,358 to 2,539 s each on 8 vCPUs (AMD EPYC, Intel Xeon).", "search over the ions' shapes, conformers and spins, with the learned potential OrbMol-v2, 4 runs (4 to 17 atoms): 29 to 73 s each on 4 vCPUs (AMD EPYC).", "ωB97X-D3(BJ) relaxations of a cation, with its vibrations, and its single points in four functionals and with spin–orbit coupling, in PySCF, 3 runs (16 to 17 atoms): 713 to 1,645 s each on 8 vCPUs (AMD EPYC).", "ωB97X-D3(BJ) relaxations of an anion, with its vibrations, and its single points in four functionals and with spin–orbit coupling, in PySCF, 2 runs (16 to 17 atoms): 2,507 to 4,089 s each on 8 vCPUs (AMD EPYC).", "search over shapes, conformers and spins, with the learned potential OrbMol-v2 (16 atoms): 37 s on 4 vCPUs (AMD EPYC).", "ωB97X-D3(BJ) relaxations of an anion, with its vibrations, and its single points in four functionals and with spin–orbit coupling, in PySCF (16 atoms): 2,102 s on 16 vCPUs (AMD EPYC).", "ωB97X-D3(BJ) relaxations of a neutral species, with its vibrations, and its single points in four functionals and with spin–orbit coupling, and its ions at that structure, its Hartree–Fock orbitals and its dipole in small fields, in PySCF, 3 runs (1 to 13 atoms): 20 to 248 s each on 4 vCPUs (AMD EPYC, Intel Xeon).", "ωB97X-D3(BJ) relaxations of a cation, with its vibrations, and its single points in four functionals and with spin–orbit coupling, in PySCF, 3 runs (1 to 13 atoms): 14 to 417 s each on 4 vCPUs (AMD EPYC).", "ωB97X-D3(BJ) relaxations of an anion, with its vibrations, and its single points in four functionals and with spin–orbit coupling, in PySCF, 2 runs (1 to 4 atoms): 13 to 412 s each on 4 vCPUs (AMD EPYC).", "ωB97X-D3(BJ) relaxations of an anion, in PySCF (13 atoms): 48 s on 4 vCPUs (AMD EPYC)."]}